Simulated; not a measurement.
{"formula": "Ba4Ag3Ge20", "space_group": "Pm-3n", "property": "relaxed structure and ground state", "method": {"name": "LDA", "program": "dft", "in_general": "The crystal is relaxed with density functional theory in a plane-wave PAW code, using LDA, the local density approximation, with spin. DFT starts from a learned potential's guess (PET-MAD or PET-OMat) where that lies near the starting structure, and from the starting structure too where the guess goes far. A few collinear magnetic orders are tried wherever a moment survives, and the relaxation keeps the starting symmetry unless such an order lowers it. All this is at 0 K, for perfectly ordered crystals, without zero-point energy, spin–orbit coupling, a Hubbard U or long-range dispersion forces.", "caveats": ["Its PAW files were made for PBE, and in tests two programs' LDA formation energies typically differed by 0.01 eV per atom, and by 0.02 in oxides."]}, "structure": {"cell": {"a": 10.689}, "sites": [["Ba", "2a", 0, 0, 0], ["Ba", "6c", 0.25, 0, 0.5], ["Ag", "6d", 0.25, 0.5, 0], ["Ge", "16i", 0.183, 0.183, 0.183], ["Ge", "24k", 0, 0.1157, 0.3088]], "relaxed_in": "LDA", "starting_structure": "a calculated one from the Materials Project", "before_relaxation": {"space_group": "Pm-3n", "cell": {"a": 11.02}, "sites": [["Ba", "2a", 0, 0, 0], ["Ba", "6c", 0.25, 0, 0.5], ["Ag", "6d", 0.25, 0.5, 0], ["Ge", "16i", 0.1829, 0.1829, 0.1829], ["Ge", "24k", 0, 0.1152, 0.3073]]}}, "values": {"volume_Å3_per_atom": 22.62, "density_g_per_cm3": 6.32, "formation_energy_eV_per_atom": -0.313, "band_gap_eV": 0.0, "magnetic_order": "none"}, "notes_on_the_results": {"notes": ["Relaxed Ba₄Ag₃Ge₂₀: space group Pm-3n, 54 atoms in the primitive cell, 22.62 Å³ per atom, 6.32 g/cm³", "Neighbours: Ba1 has 20 Ge (8 at 3.39 and 12 at 3.52 Å). Ba2 has 16 Ge (8 at 3.58 and 8 at 3.98 Å) and 4 Ag at 3.78 Å [4 more Ge at 4.16 Å]. Ag has 4 Ge at 2.50 Å and 4 Ba at 3.78 Å. Ge1 has 4 Ge at 2.48 Å, 4 Ba (1 at 3.39 and 3 at 3.98 Å) and 3 Ag at 3.98 Å [9 more Ge at 3.91 to 4.01 Å]. Ge2 has 3 Ge (1 at 2.47 and 2 at 2.48 Å), 1 Ag at 2.50 Å and 3 Ba (1 at 3.52 and 2 at 3.58 Å) [1 more Ba at 4.16 Å].", "Formation energy: −0.313 eV per atom, from bcc Ba (space group Im-3m), fcc Ag (space group Fm-3m) and Ge (space group Fd-3m).", "Magnetism: no moments survive from a start with parallel spins.", "Band gap (LDA): none, so it is a metal. The density of states at the Fermi level, averaged over about 0.1 eV, is 0.29 per eV per atom."]}, "run_times": {"this_calculation": ["The learned potential PET-MAD, first guess at the structure, which DFT may not use (54 atoms): 9 s on 4 vCPUs (AMD EPYC).", "LDA single point, 3 runs (54 atoms): from 16 s (5×5×5 k-mesh) to 25 s (3×3×3 k-mesh, spin-polarised) on 16 vCPUs, summing to 64 s.", "LDA single point (54 atoms, 32 k-points, light settings): 21 s on 4 vCPUs (AMD EPYC).", "LDA relaxation (54 atoms, 32 k-points, 5 steps): 32 s on 16 vCPUs (AMD EPYC).", "LDA single point with band energies, 2 runs (54 atoms, 54 k-points, bands at 19 k-points): 30 to 41 s each on 16 vCPUs.", "Together these used 47 vCPU-minutes."]}}